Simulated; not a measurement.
{"material": "amorphous SiO₂/largely crystalline HfO₂ with an oxide layer of 75% B and 25% Tm", "family": "dipole layers between amorphous silica and largely crystalline hafnia", "design": {"dopant": "Tm", "codopant": "B", "share": 75}, "added_cations_1e14_per_cm2": {"B": 5.44, "Tm": 1.81}, "method": "Learned potentials made this structure. NEP89 quenched the two films, and PET-MAD relaxed them, and then, with every mass set to 25 u, melted the middle of the stack at 5000 K, held it at 3200 K for 4.5 ps, cooled it to 1400 K in 9 ps and then to 100 K, and relaxed it. r²SCAN in our DFT code at 500 eV (PAW, Γ point, dipole correction) then relaxed it for up to 12 steps, towards 0.12 eV/Å. Atoms tagged 0 stayed where the potentials put them, and those tagged 2 moved as one body. The undoped stacks' and crystalline oxides' values were calculated beforehand in our DFT code, with the same PAW files. A threshold shift is the vacuum step of a blank, which is the same stack with a layer of HfO₂, less this stack's. The learned potential is poor for open 4f shells, so it melted Lu in place of Tm, and only the DFT relaxation tells the two apart. There Tm is trivalent, with its 4f electrons held in the core, so their levels are left out of the gap.", "check_against_measurements": "This method missed its check: for six elements, differences between mean shifts were 0.32 V off, where 0.25 was allowed and predicting no change gives 0.44. That supports a large change's direction, and not its size. The other quantities are unchecked. No measured shift was compared for B. No measured shift was compared for Tm.", "limits": "There is no silicon channel, gate metal or fixed charge, and the layer was put at the interface by hand. The potentials have no explicit long-range electrostatics. PET-MAD's energies favour large dipoles more than r²SCAN's do, so it probably exaggerates differences between layers. The slab's free faces can set its gap. The melt's height is fixed by an assumed volume for each oxide, which the added thickness mostly repeats.", "note": "This is one small glass. Its step scatters from glass to glass by 0.6 to 1.2 V, depending on the layer, so only the mean of many is a prediction. A state's shares are as our DFT code divides it among the atoms, and another division would give other shares.", "caution": "Some of these results are doubtful; see the notes after them.", "zero_of_the_shifts": "The blank only adds HfO₂ to HfO₂, which should shift nothing, yet its vacuum step lies 0.26 ± 0.05 V from that of the stack with no layer, for an unknown cause. So the zero of these shifts is unsure by about that much, and those from the blank were mostly more negative than the measured ones. This layer's mean shift is negative from the blank and positive from the stack with no layer, so the calculation doesn't show which way it moves a threshold.", "threshold_shift_of_all_cells_V": {"mean": -0.228, "standard_error": 0.086, "cells": 127, "mean_from_the_stack_with_no_layer": 0.036}, "r2SCAN": {"vacuum_step_hafnia_less_silica_eV": -2.012, "slab_gap_eV": 3.277, "highest_filled_state_shares": {"Si": 0.01, "O": 0.93, "Hf": 0.03, "B": 0.02, "Tm": 0.01}, "lowest_empty_state_shares": {"Si": 0.0, "O": 0.46, "Hf": 0.51, "B": 0.03, "Tm": 0.0}, "threshold_shift_V": 1.391, "largest_force_left_eV_per_angstrom": 0.104, "dopants": {"B": {"effective_coordination_number": 3.06, "oxygen_bond_angstrom": 1.385, "share_of_its_oxygens_on_Si": 0.32, "share_of_its_oxygens_on_Hf": 0.74}, "Tm": {"effective_coordination_number": 5.16, "oxygen_bond_angstrom": 2.23, "share_of_its_oxygens_on_Si": 0.25, "share_of_its_oxygens_on_Hf": 0.83}}, "Si_O_Si_bridges": 41, "oxygens_on_one_Si": 14, "O_O_bonds": 0}, "structure_from_the_learned_potentials": {"cell_angstrom": [10.5, 10.5, 29.0], "elements": "Si O O Si Si O O O O Si O O O Si O Si O Si O O O O Si O Si Si Si Si O O Si O O O Si Si Si Si O O O O Si O O O Si O O O O O O O O Si O O O O O O O O O Si O Si O Si O Si O O O Hf O O Hf O Hf Hf Hf O O Hf Hf O Hf O O O Hf O Hf O O O O O Hf Hf O O Hf O Hf O O O O O O Hf Hf O O Hf O O O O O Hf O Hf O O O Hf O Hf O O O Hf Hf O O Hf O O O O O B Tm O B O O O B Tm O B O O O B O O B O", "tags": "01111010111010101101110001110011001101001000010100111111110111100010000121221121212121122221121111212221221111211112212212112222221221121211212111111111111111111111", "positions_angstrom": [[6.169, 8.598, 8.569], [0.884, 0.173, 11.611], [9.987, 3.239, 9.688], [9.955, 10.105, 11.03], [9.63, 6.557, 11.76], [3.147, 6.063, 6.81], [0.633, 7.065, 11.371], [7.966, 6.501, 6.067], [5.411, 8.125, 9.95], [7.993, 4.585, 17.025], [8.633, 1.552, 13.189], [3.481, 0.656, 8.23], [6.533, 4.725, 13.562], [1.668, 5.991, 7.5], [0.128, 6.527, 16.339], [1.436, 3.488, 6.201], [1.519, 1.346, 13.981], [2.425, 1.08, 15.278], [7.749, 8.847, 8.761], [1.783, 5.803, 14.116], [5.048, 1.158, 10.247], [4.971, 8.155, 12.65], [9.06, 3.06, 6.547], [9.16, 4.525, 7.191], [2.323, 1.757, 8.418], [0.209, 3.895, 10.983], [5.346, 4.694, 12.386], [1.856, 6.359, 10.566], [2.502, 4.258, 5.188], [5.231, 5.897, 5.41], [8.931, 7.969, 9.42], [9.664, 4.928, 11.685], [0.892, 1.212, 8.939], [1.892, 6.64, 8.98], [4.824, 7.335, 11.237], [1.52, 1.458, 12.366], [6.396, 6.218, 6.554], [5.253, 7.82, 14.227], [6.425, 4.864, 7.491], [9.197, 1.808, 7.58], [9.333, 6.874, 13.33], [5.918, 7.503, 7.41], [6.14, 3.351, 6.914], [2.119, 2.193, 6.865], [5.834, 2.175, 7.984], [3.062, 2.742, 9.55], [3.899, 4.96, 5.838], [5.667, 9.053, 15.147], [10.445, 3.09, 5.606], [4.702, 3.563, 6.165], [4.132, 6.841, 14.852], [3.069, 1.7, 11.951], [1.564, 4.768, 10.704], [0.638, 2.753, 12.014], [5.652, 5.944, 11.406], [4.047, 2.303, 10.826], [5.096, 3.393, 11.453], [9.165, 0.79, 10.178], [7.493, 2.953, 6.032], [3.253, 6.945, 11.103], [8.505, 7.176, 10.79], [10.13, 8.984, 9.809], [10.319, 1.658, 16.021], [9.209, 6.753, 8.398], [0.376, 6.528, 6.58], [5.028, 0.92, 8.648], [9.16, 9.447, 12.237], [9.854, 1.72, 9.063], [5.696, 10.062, 8.148], [9.309, 6.097, 6.95], [1.32, 4.409, 7.561], [3.306, 5.47, 14.493], [7.291, 10.164, 21.994], [1.886, 8.921, 20.174], [2.037, 2.428, 23.76], [5.541, 3.8, 22.285], [7.59, 3.029, 16.804], [8.172, 0.16, 15.601], [3.793, 6.383, 23.387], [3.908, 0.706, 14.847], [2.041, 3.798, 22.287], [7.188, 10.116, 18.87], [9.04, 9.05, 22.287], [6.173, 0.529, 17.45], [5.544, 5.238, 23.811], [10.439, 4.558, 19.302], [7.149, 6.648, 19.559], [7.289, 7.638, 21.803], [0.293, 6.385, 23.387], [0.288, 7.637, 21.803], [9.041, 7.679, 23.76], [5.547, 9.621, 20.113], [10.413, 5.703, 14.581], [5.542, 10.488, 23.81], [0.14, 0.589, 19.887], [3.739, 3.786, 17.975], [8.672, 3.438, 20.236], [9.28, 6.21, 19.863], [2.038, 7.678, 23.762], [9.399, 9.28, 20.235], [2.04, 9.049, 22.289], [7.292, 6.384, 23.386], [3.786, 7.637, 21.804], [3.212, 9.49, 17.813], [0.291, 1.135, 23.385], [0.291, 10.162, 21.997], [0.278, 7.677, 19.645], [2.072, 3.846, 20.115], [0.287, 2.475, 19.004], [2.112, 0.962, 20.257], [0.287, 2.386, 21.801], [4.967, 2.632, 16.359], [9.833, 3.908, 14.556], [8.766, 2.358, 15.064], [5.79, 0.592, 15.379], [9.041, 10.488, 23.811], [3.784, 2.386, 21.801], [5.679, 2.632, 18.262], [0.292, 4.914, 21.998], [2.042, 10.487, 23.811], [1.329, 6.057, 19.166], [5.538, 2.43, 23.756], [0.053, 8.448, 17.725], [2.327, 2.357, 18.74], [2.044, 5.236, 23.812], [3.791, 1.136, 23.385], [9.038, 2.43, 23.756], [3.791, 4.913, 21.997], [5.538, 7.679, 23.759], [9.041, 3.8, 22.285], [6.703, 0.032, 13.341], [7.292, 1.136, 23.383], [3.79, 10.162, 21.997], [6.706, 2.102, 14.33], [9.065, 0.369, 18.42], [5.54, 9.05, 22.286], [3.64, 10.099, 19.69], [7.286, 2.389, 21.8], [5.256, 6.68, 19.751], [9.895, 10.412, 16.66], [9.042, 5.238, 23.811], [7.432, 8.215, 18.458], [7.292, 4.915, 21.995], [6.984, 5.196, 18.124], [3.413, 4.418, 15.685], [10.322, 7.804, 16.52], [3.823, 5.223, 19.68], [1.767, 10.2, 15.985], [7.339, 1.225, 13.412], [7.11, 1.708, 19.541], [9.773, 8.61, 15.541], [7.815, 5.382, 15.545], [3.731, 3.326, 16.492], [8.189, 9.007, 13.974], [2.551, 2.257, 16.496], [7.013, 5.663, 14.436], [3.951, 4.855, 13.153], [4.169, 1.398, 18.918], [6.738, 7.018, 14.222], [2.113, 10.049, 17.327], [9.519, 4.615, 17.574], [1.181, 0.262, 18.093], [7.669, 2.536, 20.419], [5.448, 3.775, 20.074]]}, "structure_after_r2SCAN": {"cell_angstrom": [10.5, 10.5, 29.0], "elements": "Si O O Si Si O O O O Si O O O Si O Si O Si O O O O Si O Si Si Si Si O O Si O O O Si Si Si Si O O O O Si O O O Si O O O O O O O O Si O O O O O O O O O Si O Si O Si O Si O O O Hf O O Hf O Hf Hf Hf O O Hf Hf O Hf O O O Hf O Hf O O O O O Hf Hf O O Hf O Hf O O O O O O Hf Hf O O Hf O O O O O Hf O Hf O O O Hf O Hf O O O Hf Hf O O Hf O O O O O B Tm O B O O O B Tm O B O O O B O O B O", "tags": "01111010111010101101110001110011001101001000010100111111110111100010000121221121212121122221121111212221221111211112212212112222221221121211212111111111111111111111", "positions_angstrom": [[6.169, 8.598, 8.569], [0.853, 0.126, 11.547], [9.943, 3.241, 9.675], [9.909, 10.086, 10.996], [9.551, 6.53, 11.725], [3.147, 6.063, 6.81], [0.551, 7.035, 11.337], [7.966, 6.501, 6.067], [5.397, 8.084, 9.944], [7.559, 4.455, 16.978], [8.198, 1.537, 13.03], [3.481, 0.656, 8.23], [6.436, 4.617, 13.554], [1.668, 5.991, 7.5], [-0.1, 6.478, 16.199], [1.436, 3.488, 6.201], [1.328, 1.253, 13.915], [2.1, 0.917, 15.265], [7.749, 8.847, 8.761], [1.582, 5.667, 13.881], [5.014, 1.112, 10.252], [4.802, 8.12, 12.617], [9.06, 3.06, 6.547], [9.16, 4.525, 7.191], [2.323, 1.757, 8.418], [0.158, 3.874, 10.976], [5.258, 4.61, 12.378], [1.792, 6.332, 10.553], [2.502, 4.258, 5.188], [5.231, 5.897, 5.41], [8.914, 7.959, 9.408], [9.617, 4.898, 11.711], [0.892, 1.212, 8.939], [1.892, 6.64, 8.98], [4.75, 7.294, 11.206], [1.45, 1.411, 12.318], [6.396, 6.218, 6.554], [5.017, 7.712, 14.178], [6.425, 4.864, 7.491], [9.197, 1.808, 7.58], [9.173, 6.848, 13.276], [5.918, 7.503, 7.41], [6.14, 3.351, 6.914], [2.119, 2.193, 6.865], [5.834, 2.175, 7.984], [3.05, 2.739, 9.551], [3.899, 4.96, 5.838], [5.382, 8.909, 15.152], [10.445, 3.09, 5.606], [4.702, 3.563, 6.165], [3.906, 6.695, 14.772], [3.008, 1.666, 11.944], [1.502, 4.743, 10.685], [0.563, 2.712, 11.993], [5.55, 5.896, 11.437], [4.007, 2.253, 10.822], [5.066, 3.334, 11.416], [9.145, 0.776, 10.148], [7.493, 2.953, 6.032], [3.186, 6.895, 11.096], [8.437, 7.149, 10.751], [10.116, 8.959, 9.798], [9.911, 1.523, 15.827], [9.209, 6.753, 8.398], [0.376, 6.528, 6.58], [5.028, 0.92, 8.648], [9.087, 9.456, 12.199], [9.854, 1.72, 9.063], [5.696, 10.062, 8.148], [9.309, 6.097, 6.95], [1.32, 4.409, 7.561], [3.07, 5.334, 14.389], [6.618, 10.079, 21.949], [1.112, 8.933, 20.128], [1.364, 2.344, 23.715], [4.868, 3.715, 22.239], [7.271, 2.919, 16.607], [7.738, 0.059, 15.491], [3.12, 6.298, 23.342], [3.594, 0.503, 14.959], [1.368, 3.714, 22.242], [6.677, 9.933, 18.889], [8.367, 8.965, 22.242], [5.715, 0.394, 17.442], [4.871, 5.153, 23.766], [9.872, 4.412, 19.351], [6.532, 6.422, 19.497], [6.616, 7.553, 21.758], [-0.38, 6.3, 23.342], [-0.385, 7.552, 21.758], [8.368, 7.595, 23.715], [4.92, 9.53, 20.081], [10.237, 5.607, 14.459], [4.87, 10.403, 23.765], [-0.42, 0.417, 19.801], [3.12, 3.696, 17.943], [8.039, 3.348, 20.205], [8.652, 6.083, 19.875], [1.365, 7.593, 23.717], [8.658, 9.21, 20.188], [1.367, 8.964, 22.243], [6.62, 6.3, 23.341], [3.113, 7.552, 21.759], [2.631, 9.26, 17.842], [-0.382, 1.051, 23.34], [-0.382, 10.078, 21.952], [-0.407, 7.554, 19.595], [1.421, 3.736, 20.066], [-0.316, 2.336, 18.94], [1.516, 0.906, 20.205], [-0.386, 2.302, 21.756], [4.53, 2.639, 16.384], [9.416, 3.914, 14.554], [8.372, 2.306, 14.901], [5.511, 0.416, 15.36], [8.368, 10.403, 23.765], [3.111, 2.302, 21.756], [5.093, 2.498, 18.285], [-0.38, 4.829, 21.952], [1.369, 10.402, 23.766], [0.738, 5.992, 19.241], [4.865, 2.345, 23.711], [-0.499, 8.305, 17.683], [1.716, 2.241, 18.642], [1.371, 5.152, 23.767], [3.118, 1.051, 23.34], [8.365, 2.345, 23.711], [3.118, 4.828, 21.952], [4.866, 7.594, 23.713], [8.368, 3.716, 22.24], [6.399, -0.126, 13.208], [6.619, 1.051, 23.338], [3.117, 10.078, 21.952], [6.261, 1.947, 14.218], [8.546, 0.22, 18.313], [4.867, 8.966, 22.241], [3.02, 10.013, 19.66], [6.614, 2.304, 21.755], [4.656, 6.513, 19.754], [9.419, 10.332, 16.557], [8.369, 5.153, 23.765], [6.805, 8.027, 18.45], [6.619, 4.83, 21.95], [6.468, 4.917, 18.102], [2.945, 4.331, 15.628], [9.93, 7.705, 16.431], [3.132, 5.151, 19.608], [1.355, 10.064, 15.926], [6.929, 1.119, 13.279], [6.556, 1.57, 19.516], [9.386, 8.522, 15.464], [7.403, 5.417, 15.633], [3.25, 3.252, 16.463], [7.923, 8.912, 13.798], [2.122, 2.132, 16.433], [6.779, 5.609, 14.429], [3.854, 4.678, 13.152], [3.566, 1.263, 18.829], [6.51, 6.939, 14.109], [1.611, 9.894, 17.278], [9.057, 4.597, 17.598], [0.686, 0.177, 18.002], [7.043, 2.436, 20.393], [4.81, 3.653, 20.057]]}, "notes_on_the_results": {"known_limit": "Where our DFT code holds a lanthanide's 4f shell in the core, it uses pslibrary's PAW files with an added f projector. That projector was set by agreement with VASP, so a repeat in VASP isn't wholly independent. "}, "run_times": ["melt and quench of 2 cells with the learned potential PET-MAD, 64 runs (164 atoms): 2,099 to 4,952 s each on 4 vCPUs (AMD EPYC, Intel Xeon).", "r²SCAN relaxation in our DFT code, 128 runs (164 atoms): 104 to 811 s each on 16 vCPUs (AMD EPYC, Intel Xeon).", "HSE06 single point in our DFT code, 4 runs (164 atoms): 453 to 1,046 s each on 16 vCPUs (AMD EPYC, Intel Xeon)."]}